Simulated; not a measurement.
{"formula": "YAl2Ge", "space_group": "P4/mmm", "property": "Bader charges", "method": {"name": "r²SCAN, with Bader's analysis of the density", "program": "our DFT code", "known_error": "In our tests on over 100 crystals, our DFT code's and VASP's mean charges of an element differed by 0.01 e in the median, and by about 0.3 e at most, in perchlorates, where our DFT code's match a calculation with all the electrons."}, "notes": ["A Bader charge is not an oxidation state: in a salt it's usually smaller, and in an alloy it also counts how the atoms share the space.", "Our own script averages the atoms' charges, and gives any maximum of the density on a bond between two like atoms of a non-metal or metalloid to those atoms.", "Electrons between the atoms, as in an electride, count as an atom's unless the density has a maximum there."], "values": {"mean_charges_e": {"Y": 1.42, "Al": -0.12, "Ge": -1.19}, "mean_basin_volumes_Å3": {"Y": 15.2, "Al": 19.0, "Ge": 24.4}}, "structure": {"cell": {"a": 4.156, "c": 4.495}, "sites": [["Y", "1a", 0, 0, 0], ["Al", "2e", 0, 0.5, 0.5], ["Ge", "1c", 0.5, 0.5, 0]], "relaxed_in": "r²SCAN", "starting_structure": "a calculated one from the Alexandria database"}, "ground_state": {"method": "r²SCAN", "program": "our DFT code", "energy_above_hull_meV_per_atom": 133, "magnetic_order": "none"}, "run_times": {"this_property": ["Our DFT code, r²SCAN single point with Bader charges (4 atoms, 2,560 k-points): 18 s on 4 vCPUs (Intel Xeon)."]}}